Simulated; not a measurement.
{"formula": "Y5PSe5", "space_group": "C2/m", "property": "band gap", "method": {"name": "HSE06, without phonons or spin–orbit coupling", "program": "dft", "known_error": "In our tests HSE06 closed several narrow gaps, of up to 0.3 eV, and an optical one of 0.75 eV. A zero can also be false where the real crystal has a lower symmetry."}, "notes": ["The calculation keeps the crystal's symmetry, so it could miss a gap that needs orbitals or charges to order, or atoms to pair."], "structure": {"cell": {"a": 12.8, "b": 5.703, "c": 8.048, "beta": 108.42}, "sites": [["Y", "2a", 0, 0, 0], ["Y", "4i", 0.3397, 0, 0.6725], ["Y", "4i", 0.3421, 0, 0.1683], ["P", "2b", 0, 0.5, 0], ["Se", "2d", 0, 0.5, 0.5], ["Se", "4i", 0.1682, 0, 0.8332], ["Se", "4i", 0.1693, 0, 0.3347]], "relaxed_in": "r²SCAN+rVV10", "starting_structure": "a guess, made by putting other elements into another crystal's structure, and relaxing or resizing it with learned potentials"}, "values": {"band_gap_eV": 0.0}, "ground_state": {"method": "r²SCAN+rVV10", "program": "dft", "energy_above_hull_meV_per_atom": 0, "band_gap_eV": 0.0, "magnetic_order": "none"}, "run_times": {"this_property": ["HSE06 single point with band energies (11 atoms, 60 k-points, bands at 9 k-points): 33 s on 16 vCPUs (AMD EPYC)."]}}